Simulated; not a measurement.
{"series": "dissociative adsorption, as the crystal changes (reaction: H₂O(g) → OH* + H*; face: (10-10); cover of the other sites: none; site: two bonded surface atoms)", "what_changes": "the crystal", "about": "These values are gathered from the members' own records, and the series may have further members that aren't given here. A pair of members is compared in the methods that have both. The methods disagree on it if two put it in opposite orders, each by more than any stated margin, and it's otherwise too close to tell if one is within that margin. Signs are counted likewise. A percentage is null where the mean size is within the margin. Agreement between methods doesn't show that they're right.", "quantities": [{"quantity": "the reaction energy, in eV", "methods_and_checks": ["Plane-wave PAW DFT on slabs in the DFT code, with no zero-point terms. A learned potential proposed the structures, r²SCAN+rVV10 converged them, and any other method is a single point on those. This sort of step missed our check against measurements. Against 3 measured activation energies of hydrides' and HCl's sticking on Si(001) and Ge(001), with zero-point terms added and the lowest of our mechanisms for each, r²SCAN+rVV10 was off by 0.33 eV on average (98% of their mean size), and too low in each. On the same structures the error was 0.26 eV (77%) in HSE06-D3(BJ), 0.21 eV (62%) in rev-vdW-DF2, 0.19 eV (57%) in RPBE. An apparent activation energy of sticking is only a rough measure of the saddle's energy from the gas. RPBE has no dispersion term, so can put a state that dispersion binds, as it does a large adsorbed molecule, far too high. The methods' agreement is therefore also counted without it."], "members": [{"member": "AlN, at two bonded surface atoms (bare Al and bare N)", "note": "Its own record lists a doubt.", "r²SCAN+rVV10": -3.19, "HSE06-D3(BJ)": -3.14, "rev-vdW-DF2": -2.95, "RPBE": -2.59, "ωB97M-V": -3.16}, {"member": "GaN, at two bonded surface atoms (bare Ga and bare N)", "note": "Its own record lists a doubt.", "r²SCAN+rVV10": -2.51, "HSE06-D3(BJ)": -2.48, "rev-vdW-DF2": -2.27, "RPBE": -1.92, "ωB97M-V": -2.53}, {"member": "InN, at two bonded surface atoms (bare In and bare N)", "note": "In HSE06-D3(BJ) another of its products lies lower. In its lowest product a fragment is also bonded to a further atom of the surface, and other members may have missed such a form.", "r²SCAN+rVV10": -2.39, "HSE06-D3(BJ)": -2.25, "rev-vdW-DF2": -2.13, "RPBE": -1.79}], "agreement": {"margin": 0.03, "all methods but RPBE": {"on_each_member's_sign": {"agree": 3, "disagree": 0}, "on_each_pair's_order": {"agree": 3, "disagree": 0}}, "all methods": {"on_each_member's_sign": {"agree": 3, "disagree": 0}, "on_each_pair's_order": {"agree": 3, "disagree": 0}}, "HSE06-D3(BJ) against r²SCAN+rVV10": {"on_each_member's_sign": {"agree": 3, "disagree": 0}, "on_each_pair's_order": {"agree": 3, "disagree": 0}, "mean_difference": 0.0733, "mean_absolute_difference_as_percent_of_the_mean_size": 2.7, "mean_absolute_difference_in_changes_between_members_as_percent_of_their_mean_size": 13.8}, "rev-vdW-DF2 against r²SCAN+rVV10": {"on_each_member's_sign": {"agree": 3, "disagree": 0}, "on_each_pair's_order": {"agree": 3, "disagree": 0}, "mean_difference": 0.247, "mean_absolute_difference_as_percent_of_the_mean_size": 9.1, "mean_absolute_difference_in_changes_between_members_as_percent_of_their_mean_size": 2.5}, "ωB97M-V against r²SCAN+rVV10": {"on_each_member's_sign": {"agree": 2, "disagree": 0}, "on_each_pair's_order": {"agree": 1, "disagree": 0}, "mean_difference": 0.005, "mean_absolute_difference_as_percent_of_the_mean_size": 0.9, "mean_absolute_difference_in_changes_between_members_as_percent_of_their_mean_size": 7.4}, "RPBE against r²SCAN+rVV10": {"on_each_member's_sign": {"agree": 3, "disagree": 0}, "on_each_pair's_order": {"agree": 3, "disagree": 0}, "mean_difference": 0.597, "mean_absolute_difference_as_percent_of_the_mean_size": 22.1, "mean_absolute_difference_in_changes_between_members_as_percent_of_their_mean_size": 1.3}}}]}